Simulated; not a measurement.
{"formula": "BiCu3S3", "space_group": "P2_12_12_1", "property": "the optical frequencies, with the atoms that move in each", "method": {"name": "lattice dynamics at Γ, starting from the crystal as relaxed in LAK", "program": "VASP 6.6.1", "run_in": "LAK", "as_run": ["VASP calculated the vibrations at Γ from displacements in LAK, for the relaxed crystal."], "in_general": "The harmonic frequencies at the zone centre of the primitive cell are calculated in the ground state's own method and magnetic order, for a metal or an insulator. They leave out the longitudinal shift, anharmonicity and the rest of the zone, so they can't show that a crystal is stable. Against 15 or more crystals' measurements, r²SCAN's and HSE06's highest frequency was typically 2 or 3% off, more if soft. Our DFT code gives the force constants, or VASP the forces on displaced atoms, from which our own scripts take them. The scripts impose the crystal's symmetry and the acoustic sum rule, and find the modes."}, "notes": ["VASP calculated the vibrations at Γ from displacements in LAK, for the relaxed crystal."], "structure": {"cell": {"a": 6.945, "b": 8.055, "c": 10.512}, "sites": [["Bi", "4a", 0.1358, 0.2074, 0.2651], ["Cu", "4a", 0.0254, 0.5607, 0.5477], ["Cu", "4a", 0.0928, 0.1831, 0.5963], ["Cu", "4a", 0.1566, 0.3494, 0.9069], ["S", "4a", 0.0675, 0.805, 0.4306], ["S", "4a", 0.0854, 0.8297, 0.0576], ["S", "4a", 0.1016, 0.5546, 0.7598]], "relaxed_in": "LAK", "starting_structure": "a measured one from the Crystallography Open Database"}, "values": {"lowest_optical_vibration_at_Γ_in_cm⁻¹": 29, "highest_vibration_at_Γ_without_the_longitudinal_shift_in_cm⁻¹": 332}, "notes_on_the_results": {"notes": ["Optical vibrations at Γ in cm⁻¹, each with the element that has the largest share of its kinetic energy: 29 (55% Bi), 30 (66% Cu), 38 (74% Cu), 38 (72% Cu), 43 (66% Bi), 44 (78% Cu), 49 (66% Bi), 49 (71% Bi), 50 (64% Cu), 51 (45% Bi), 54 (65% Bi), 56 (51% Bi), 60 (59% Bi), 60 (64% Cu), 61 (72% Cu), 62 (56% Cu), 62 (48% Cu), 64 (76% Cu), 68 (70% Cu), 70 (83% Cu), 71 (82% Cu), 72 (60% Cu), 73 (69% Cu), 74 (95% Cu), 74 (50% Bi), 76 (65% Cu), 83 (65% Cu), 85 (76% Cu), 88 (78% Cu), 90 (83% Cu), 98 (90% Cu), 99 (90% Cu), 102 (87% Cu), 103 (96% Cu), 104 (85% Cu), 117 (80% Cu), 118 (69% Cu), 119 (91% Cu), 122 (64% Cu), 123 (91% Cu), 137 (90% Cu), 141 (82% Cu), 148 (83% Cu), 148 (86% Cu), 152 (84% Cu), 197 (73% S), 203 (76% S), 214 (75% S), 217 (75% S), 230 (84% S), 231 (86% S), 237 (81% S), 238 (75% S), 240 (78% S), 242 (84% S), 244 (73% S), 244 (82% S), 250 (79% S), 257 (86% S), 260 (82% S), 267 (82% S), 268 (91% S), 268 (86% S), 269 (87% S), 270 (88% S), 281 (89% S), 281 (86% S), 291 (89% S), 291 (88% S), 292 (89% S), 294 (93% S), 296 (90% S), 298 (91% S), 301 (85% S), 303 (95% S), 314 (92% S), 319 (84% S), 323 (88% S), 324 (87% S), 331 (89% S), 332 (88% S). In a polar crystal these are the transverse frequencies.", "Each element's frequency in cm⁻¹, if one of its atoms moved in every primitive cell, all in step, with the other atoms held, as a root mean square over sites and directions: Bi 98, Cu 127 and S 254. The root mean square of all the frequencies at Γ, with the three acoustic ones as zero, is 190 cm⁻¹."]}, "run_times": {"this_calculation": ["VASP, LAK forces in one displaced cell for Γ phonons, 42 runs (28 atoms, 54 k-points): 12 to 34 min each on 16 vCPUs, summing to 15 h."]}}